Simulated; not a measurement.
{"formula": "RbPd2O3", "space_group": "R-3m", "property": "lattice thermal conductivity", "of": {"temperature_K": 600}, "method": {"name": "the phonons' Boltzmann equation with three-phonon, four-phonon and isotope scattering, and wave-like tunnelling between branches, on forces from r²SCAN", "program": "The DFT code, phono3py 4.13 and FourPhonon 1.3, with our own scripts for the force constants", "known_error": "In our test of r²SCAN near 300 K on 44 crystals that are bonded in three dimensions, it lay typically 13% above single crystals' measured values and 50% above polycrystals', and one in ten was off by a factor of 2."}, "notes": ["The crystal is taken as perfectly ordered, and any mixing of its elements on one kind of site, as in a solid solution, would usually lower the conductivity, and greatly if their masses differ widely.", "The conductivity is a mean over directions, for the perfect lattice as it is at 0 K, whether or not that survives to this temperature.", "The force constants were fitted to the forces in 90 randomly displaced supercells, with Born charges found by perturbation theory with r²SCAN.", "The strongest bonds set the cubic forces' share, which says little of a loosely held atom.", "The carriers' medians are weighted by the heat that each mode carries, and that of the free path needn't be the product of the other two. These medians follow whichever modes still carry the heat, so more scattering can raise them.", "The carriers' speed along a direction is only its part that way, and the figures that name no direction are of the mean.", "Branches are counted from the lowest at each wavevector.", "The phonons' mesh has 729 wavevectors, and a listed mode's share of the heat is that of all its equivalent wavevectors together. The modes nearest Γ also stand for the longer waves that the mesh misses, so their shares, and those of the lowest frequencies, depend on the mesh. The four-phonon rates are sampled at random, so the lifetime and share of a mode that is scattered mostly that way can be far off.", "Tunnelling between branches is in the conductivity, and is left out of the shares of the heat and of the medians.", "An element's sites are numbered in the order in which the structure lists them.", "Wavevectors q are in the reciprocal axes of the conventional cell."], "caution": "The crystal's structure or ground state is in some doubt; see the notes after the results.", "values": {"conductivity_W_per_m_K": 3.2, "conductivity_by_axis_W_per_m_K": {"a": 4.3, "b": 4.3, "c": 1.1}, "isotopically_pure_conductivity_W_per_m_K": 3.3, "conductivity_in_100_nm_grains_W_per_m_K": 2.8, "conductivity_by_axis_within_one_100_nm_grain_W_per_m_K": {"a": 3.7, "b": 3.7, "c": 0.86}, "frequency_below_which_heat_is_carried_in_100_nm_grains_cm-1": {"50%": 132, "90%": 282}, "percent_of_heat_by_the_lowest_three_branches_in_100_nm_grains": 31, "lattice_thermal_diffusivity_mm2_per_s": 1.5, "isochoric_heat_capacity_MJ_per_m3_K": 2.22, "heat_carriers": {"median_free_path_nm": 7.6, "median_speed_km_per_s": 2.4, "median_lifetime_ps": 3.4, "percent_of_heat_capacity_that_carries_half_the_heat": 4.3}, "heat_carriers_along_the_best_direction": {"median_speed_km_per_s": 1.9, "median_lifetime_ps": 3.2, "percent_of_heat_capacity_that_carries_half_the_heat": 3.0}, "heat_carriers_along_the_worst_direction": {"median_speed_km_per_s": 1.8, "median_lifetime_ps": 8.4, "percent_of_heat_capacity_that_carries_half_the_heat": 0.23}, "frequency_below_which_heat_is_carried_cm-1": {"50%": 106, "90%": 277}, "percent_of_heat_by_frequency_cm-1": {"0 to 50": 31, "50 to 100": 17, "100 to 150": 19, "150 to 200": 10, "200 to 250": 6, "250 to 300": 11, "300 to 350": 1, "350 to 400": 1, "over 400": 4}, "percent_of_heat_by_branch": {"1": 10, "2": 16, "3": 12, "4": 4, "5": 4, "6": 1, "7 to 36": 52}, "modes_that_carry_the_most_heat": [{"branch": 2, "at": "q = (1/9, 0, 0)", "equivalent_wavevectors": 6, "frequency_cm-1": 19, "speed_km_per_s": 2.7, "lifetime_ps": 63, "percent_of_heat": 4.9}, {"branch": 3, "at": "q = (1/9, 0, 0)", "equivalent_wavevectors": 6, "frequency_cm-1": 34, "speed_km_per_s": 4.6, "lifetime_ps": 14, "percent_of_heat": 3.1}, {"branch": 1, "at": "q = (1/9, 0, 1/3)", "equivalent_wavevectors": 6, "frequency_cm-1": 21, "speed_km_per_s": 2.5, "lifetime_ps": 37, "percent_of_heat": 2.0}, {"branch": 2, "at": "q = (1/9, 0, 1/3)", "equivalent_wavevectors": 6, "frequency_cm-1": 24, "speed_km_per_s": 2.9, "lifetime_ps": 22, "percent_of_heat": 1.5}, {"branch": 3, "at": "q = (0, 1/9, 1/3)", "equivalent_wavevectors": 6, "frequency_cm-1": 38, "speed_km_per_s": 4.2, "lifetime_ps": 9.9, "percent_of_heat": 1.4}, {"branch": 3, "at": "q = (0, 0, 1/3)", "equivalent_wavevectors": 2, "frequency_cm-1": 25, "speed_km_per_s": 4.2, "lifetime_ps": 22, "percent_of_heat": 1.2}, {"branch": 2, "at": "q = (0, 1/9, 1/3)", "equivalent_wavevectors": 6, "frequency_cm-1": 24, "speed_km_per_s": 2.8, "lifetime_ps": 17, "percent_of_heat": 1.1}, {"branch": 1, "at": "q = (0, 1/9, 1/3)", "equivalent_wavevectors": 6, "frequency_cm-1": 23, "speed_km_per_s": 2.6, "lifetime_ps": 19, "percent_of_heat": 1.1}], "heat_capacity_weighted_anharmonic_linewidth_percent_of_frequency": 2.4, "cubic_forces_at_classical_thermal_displacements_percent_of_harmonic": 22, "four_phonon_percent_of_heat_carrying_phonons_scattering": 15, "tunnelling_percent_of_conductivity": 10}, "structure": {"cell": {"a": 6.157, "c": 19.263}, "sites": [["Rb", "6c", 0, 0, 0.1703], ["Pd", "3a", 0, 0, 0], ["Pd", "9e", 0.5, 0, 0], ["O", "18h", 0.1666, 0.8334, 0.7181]], "relaxed_in": "r²SCAN", "starting_structure": "a calculated one, made by putting other elements into a structure from the Materials Project or the Crystallography Open Database and relaxing it with the learned potential PET-OMat"}, "ground_state": {"method": "r²SCAN", "program": "dft", "energy_above_hull_meV_per_atom": 0, "magnetic_order": "none"}, "notes_on_the_results": {"notes": ["The conductivity would be 18% higher without four-phonon scattering, and 1% lower in the relaxation-time approximation.", "Our own correction for the longest sound waves, which phono3py's mesh samples poorly, gives 7% of the conductivity.", "The grains' walls are taken to scatter every phonon. The conductivity in grains includes 0.31 W/(m K) of tunnelling, which was calculated again with the walls' scattering added to the modes' widths. The values by axis within one grain include tunnelling.", "Tunnelling isn't calculated again for the mean values without four-phonon scattering and with one isotope of each element, but is held at 0.32 W/(m K).", "By the fitted force constants, the lowest optical mode at Γ is 70 cm⁻¹, moving the atoms mostly perpendicular to c, with 75% of its kinetic energy on Rb and 22% on Pd (18% on Pd2); and the lowest mode of the waves that double the cell, at q = (0, 0, 3/2), is 33 cm⁻¹, moving the atoms mostly perpendicular to c, with 82% of its kinetic energy on Pd (62% on Pd2 and 20% on Pd1) and 17% on O. Under 40 cm⁻¹ the fit can be off by tens of cm⁻¹, and can hide a weak instability. A mode can be low because its atoms are heavy, so these shares needn't show which atom is held most loosely.", "A separate calculation of its harmonic spectrum, by frozen waves, found no imaginary mode at its own wavevectors.", "The remaining notes are on the crystal's structure and ground state.", "In our tests on compounds of Rh, Ir, Pd, Pt or Au with oxygen or a halogen, so narrow a gap in r²SCAN was typically 45 to 65% narrower than HSE06's, which may itself be too wide."]}, "run_times": {"this_property": ["Drawing of randomly displaced supercells: 1 s on 4 vCPUs (AMD EPYC).", "r²SCAN single point, 80 runs: from 8 s (48 atoms, 9 k-points) to 66 s (60 atoms, 18 k-points) on 16 vCPUs, summing to 32 min.", "r²SCAN single point, 14 runs (36 atoms): from 43 s to 2.3 min (both of those: 12 k-points) on 4 vCPUs (Intel Xeon), summing to 20 min.", "r²SCAN DFPT permittivity and Born charges with their ground state (12 atoms, 100 k-points, further k-points of its own for the field's response): 41 s on 16 vCPUs (Intel Xeon).", "phono3py and FourPhonon, phonon Boltzmann transport with three-phonon scattering and randomly sampled four-phonon processes, after a fit of force constants to given forces (12 atoms, 729 three-phonon q-points): 3.4 min on 16 vCPUs (Intel Xeon).", "Together these used 11 vCPU-hours."]}}